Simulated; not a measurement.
{"formula": "K2RuCl6", "space_group": "C2/m", "property": "relaxed structure and formation energy", "method": {"name": "r²SCAN+rVV10", "program": "dft", "known_error": "On compounds with a large volume per atom in our tests, it missed measured formation enthalpies by 0.06 eV per atom and volumes by 1.7% on average. Its competing phases and elements may have used one too. Put on one zero, their energies agreed within 0.13 meV per atom in nine of ten, but about one magnetic run in fifty ended in another state."}, "notes": ["A learned potential took the relaxation's first steps, and DFT finished it. No distortion of lower symmetry was looked for, except any that an order of spins or orbitals brings, so the crystal may be unstable against one.", "The hull is built from a list of measured and predicted phases of these elements, in the same method. Most of those were relaxed by a learned potential and then loosely by DFT, which in a few left the potential's cell as it was.", "In our tests the cohesive energies of 22 transition metals missed by 0.4 eV per atom on average, and a compound carries its elements' errors in proportion.", "A label such as K1 counts that element's sites, in the structure's order.", "The formation energy is relative to bcc K, hcp Ru and Cl₂ molecules.", "Its gap is called direct or indirect in the zone of the magnetic cell, which is twice as large as the crystal's primitive cell and folds its bands.", "Without a U, the gap in r²SCAN+rVV10 of a compound with moments on an open d shell can be several times too narrow.", "The calculation leaves out spin–orbit coupling, which is strong on Ru, and can change or remove the moments, and with them the order and any gap.", "r²SCAN+rVV10 can choose the wrong magnetic order, or give one to a crystal that really has none."], "structure": {"cell": {"a": 11.552, "b": 6.974, "c": 11.492, "beta": 104.25}, "sites": [["K", "4i", 0.1192, 0, 0.3707], ["K", "4i", 0.3785, 0, 0.1277], ["Ru", "4i", 0.2512, 0, 0.7492], ["Cl", "4i", 0.1099, 0, 0.8598], ["Cl", "4i", 0.3929, 0, 0.6398], ["Cl", "8j", 0.1411, 0.2623, 0.1239], ["Cl", "8j", 0.1429, 0.2375, 0.623]], "relaxed_in": "r²SCAN+rVV10", "before_relaxation": {"source": "a calculated one from the Materials Project", "space_group": "Fm-3m", "cell": {"a": 9.744}, "sites": [["K", "8c", 0.25, 0.25, 0.25], ["Ru", "4a", 0, 0, 0], ["Cl", "24e", 0.2394, 0, 0]]}}, "values": {"formation_energy_eV_per_atom": -1.543, "energy_above_hull_meV_per_atom": 0, "cohesive_energy_eV_per_atom": 3.37, "band_gap_eV": 0.38, "gap_is_direct": true, "least_direct_gap_eV": 0.38, "density_g_per_cm3": 2.9, "volume_Å3_per_atom": 24.93, "magnetic_order": "antiferromagnetic", "kind_of_order_is_decided_in_this_method": true, "net_moment_μB_per_formula_unit": 0.0, "dimensions_of_bonding": 3, "is_polar": false, "nearest_neighbours_Å": {"Ru–Cl": 2.3, "K–Cl": 3.25}, "neighbours": {"K1 and K2": "12 Cl at 3.25 to 3.84 Å [KCl₁₂ cuboctahedron]", "Ru": "6 Cl (2 at 2.30 and 4 at 2.35 Å) [RuCl₆ octahedron]", "Cl1, Cl2, Cl3 and Cl4": "1 Ru at 2.30 to 2.35 Å and 4 K at 3.25 to 3.84 Å"}, "lowest_mixture_of_other_formulas": [{"formula": "KRuCl6", "space_group": "C2/c", "share_of_atoms": 0.444, "formation_energy_eV_per_atom": -1.139, "structure_is_from": "Alexandria"}, {"formula": "K3Ru2Cl9", "space_group": "P6_3/mmc", "share_of_atoms": 0.389, "formation_energy_eV_per_atom": -1.495, "structure_is_by_analogy": true}, {"formula": "KCl", "space_group": "Fm-3m", "share_of_atoms": 0.167, "formation_energy_eV_per_atom": -2.288, "structure_is_from": "the Materials Project"}], "energy_above_that_mixture_meV_per_atom": -73}, "measured": ["Measured on K2RuCl6 (Fm-3m): density 2.782 g/cm³."], "notes_on_the_results": {"notes": ["The crystal's relaxation began in space group Fm-3m with 9 atoms in the primitive cell, and didn't keep that symmetry.", "Another structure of this formula, one from the Materials Project in space group I4/mmm, is level with the crystal, and has nearly the same volume."]}, "run_times": {"relaxation_and_ground_state": ["r²SCAN+rVV10 single point, 8 runs (9 atoms): from 7 s (5×5×5 k-mesh, light settings) to 14 s (432 k-points, spin-polarised) on 4 vCPUs (AMD EPYC), summing to 79 s.", "r²SCAN+rVV10 single point, 6 runs (spin-polarised): from 5 s (18 atoms, 64 k-points, light settings) to 93 s (36 atoms, 64 k-points) on 16 vCPUs (AMD EPYC), summing to 3.1 min.", "r²SCAN+rVV10 relaxation, 7 runs (spin-polarised): from 8 s (9 atoms, 6×6×6 k-mesh, 6 steps) to 2.8 min (36 atoms, 24 k-points, 13 steps) on 16 vCPUs (AMD EPYC), summing to 6.2 min.", "r²SCAN+rVV10 single point, 2 runs (9 atoms, 5×5×5 k-mesh, spin-polarised, light settings): 11 to 19 s each on 4 vCPUs (AMD EPYC).", "r²SCAN+rVV10 single point with band energies, 3 runs (36 atoms, 64 k-points, spin-polarised): from 77 s (bands at 67 k-points) to 98 s (bands at 74 k-points) on 16 vCPUs (AMD EPYC), summing to 4.3 min.", "Together these used 3.8 vCPU-hours."]}}